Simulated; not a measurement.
{"material": "amorphous Al₃₉B₃₈Si₂₃ oxynitride with 47% N", "nominal_atomic_percent": {"Al": 16.9, "B": 16.47, "N": 26.63, "O": 30.03, "Si": 9.97}, "how_its_cells_were_made": "The learned potential PET-MAD-S 1.6 cooled 6 melts of about 98 atoms (starting temperature 3800 to 4200 K) at 100 to 120 K/ps, with its pressure corrected to DFT's, to 45% of their starting temperature, and then to 300 K in a few ps. VASP, in r²SCAN+rVV10 without spin, then relaxed each glass's atoms and volume at 0 K. Springs kept the hot anions from pairing. So fast a quench leaves more disorder than a real glass has, and the composition may really crystallise or unmix.", "cell": "Number 3 of 6. One cell's values scatter about the glass's.", "atoms_in_the_cell": {"Al": 17, "B": 15, "N": 26, "O": 29, "Si": 10}, "structure": {"method": "A learned potential's quench, last relaxed in r²SCAN+rVV10 by our DFT code.", "cubic_cell_side_angstrom": 10.098, "positions_angstrom": {"Al": [[9.63, 2.8, 0.93], [6.33, 7.31, 9.74], [1.19, 5.17, 8.07], [0.13, 2.88, 3.55], [6.45, 4.43, 0.49], [3.81, 6.05, 1.46], [4.52, 8.53, 5.77], [7.16, 7.92, 6.68], [0.54, 5.31, 4.91], [7.54, 7.37, 2.61], [4.06, 3.53, 9.5], [3.41, 5.31, 4.61], [7.46, 4.77, 8.03], [5.97, 4.78, 2.99], [5.61, 1.82, 2.9], [7.69, 2.98, 5.31], [2.59, 3.31, 6.62]], "B": [[7.99, 1.41, 2.64], [9.3, 3.2, 8.4], [1.58, 4.78, 2.38], [4.86, 3.06, 5.44], [9.88, 8.75, 0.2], [4.45, 9.59, 3.4], [7.75, 9.7, 1.02], [9.14, 4.98, 9.97], [0.89, 7.51, 8.64], [0.89, 6.54, 0.81], [3.85, 1.27, 5.0], [2.16, 7.52, 4.3], [8.27, 5.07, 4.15], [6.51, 5.85, 5.47], [4.74, 7.07, 3.93]], "N": [[5.88, 3.49, 8.88], [9.46, 4.73, 8.53], [4.62, 0.39, 2.22], [0.08, 2.45, 9.32], [9.22, 1.93, 2.41], [9.24, 4.07, 4.59], [6.94, 8.49, 1.04], [2.45, 3.72, 8.42], [3.82, 9.22, 7.33], [3.41, 7.14, 4.94], [3.1, 2.14, 0.22], [5.8, 7.0, 5.12], [4.94, 8.29, 3.03], [6.21, 8.23, 8.21], [0.86, 7.09, 4.79], [0.44, 7.98, 1.21], [4.51, 2.38, 4.26], [6.89, 4.67, 4.6], [1.97, 5.85, 1.59], [8.12, 2.92, 7.48], [4.56, 9.72, 10.03], [1.23, 9.54, 6.06], [4.46, 5.72, 3.2], [4.05, 9.98, 4.66], [7.21, 1.49, 3.92], [3.14, 1.62, 6.21]], "O": [[8.97, 0.43, 5.37], [0.95, 1.92, 4.73], [8.99, 9.75, 0.47], [1.38, 4.62, 6.33], [6.59, 9.42, 5.78], [6.08, 3.31, 2.01], [1.08, 7.1, 7.36], [7.26, 0.77, 1.6], [7.07, 5.77, 9.44], [4.05, 4.16, 5.87], [7.16, 5.9, 6.72], [4.75, 7.31, 0.62], [7.86, 8.86, 3.53], [5.97, 0.84, 8.09], [8.9, 7.94, 6.41], [0.78, 3.71, 2.05], [8.32, 3.95, 0.45], [1.87, 0.82, 8.34], [6.01, 2.72, 6.22], [2.07, 10.09, 1.34], [0.43, 9.81, 3.41], [6.79, 5.85, 1.87], [0.09, 8.53, 8.96], [2.32, 8.16, 3.11], [9.71, 5.81, 0.73], [4.56, 4.78, 0.5], [1.42, 6.54, 9.45], [1.89, 4.68, 3.8], [8.59, 6.24, 3.6]], "Si": [[0.43, 0.4, 4.88], [3.52, 0.62, 0.85], [6.47, 2.32, 7.84], [1.26, 9.03, 2.28], [5.11, 9.52, 8.41], [1.8, 2.22, 9.17], [5.19, 8.82, 1.36], [0.37, 8.01, 6.1], [2.54, 0.18, 7.0], [7.59, 9.98, 4.64]]}}, "density": {"method": "The volume that VASP's r²SCAN+rVV10 gave after the learned potential's quench.", "known_error": "It was 4% from the measured density (root mean square) in 45 oxide glasses and dense films.", "g_per_cm3": 2.79}, "thermal_conductivity": {"method": "Calculated by the harmonic theory of Allen and Feldman, in r²SCAN+rVV10 without spin, by our plane-wave PAW DFT code. That relaxed the cell's atoms again at its volume, to 0.003 eV/Å, and found its force constants by perturbation theory, at 500 eV and Γ. They were interpolated to 4×4×4 wavevectors, with the long-ranged forces of the Born charges. A mode's diffusivity sums its couplings to the others by the heat flux, and we gave that sum's delta function a Gaussian's standard deviation of 1.9 meV, which is four spacings of the lower half of the modes. The modes have Bose–Einstein statistics, and the structure is frozen at every temperature. Anharmonicity, the long free paths of sound waves, any electrons' heat and a film's interfaces are left out.", "known_error": "It usually reads low, and it failed its check on films. For about 55 bulk oxide glasses at room temperature, it gave a median 0.8 of the measured value, and 0.65 to 1.1 for eight in ten. About a quarter of those were measured as diffusivities, which we multiplied by our own heat capacities. For 19 oxide and nitride films the median was 0.8 too, but that range was 0.5 to 1.6, and it predicted the changes between one laboratory's films no better than assuming none. In–Zn and In–Ga–Zn oxides read 0.45 to 0.75, and no oxide of Hf or Zr could be checked. Other temperatures are nearly unchecked, and the cold values can be much lower still, as Si₃N₄'s was at 100 K.", "at_300_k_w_per_m_k": 1.22, "along_x_y_and_z_at_300_k_w_per_m_k": [1.15, 1.25, 1.26], "by_temperature_w_per_m_k": {"100 K": 0.479, "150 K": 0.747, "200 K": 0.952, "250 K": 1.11, "300 K": 1.22, "400 K": 1.37, "500 K": 1.47, "600 K": 1.53}}, "dielectric_response": {"method": "Perturbation theory in r²SCAN+rVV10 by our DFT code, on a shifted 2×2×2 mesh, with the ions' part from the harmonic modes at Γ. One soft mode can dominate that part in a cell.", "known_error": "These weren't themselves checked against measurements. In 356 oxide cells both constants were a median 2% above those of a method in VASP, whose static constant erred by about 25% against measured oxides. That one was 1.6 to 1.8 times too high for five of nine films with much La or Zr, and only 0.4 to 0.6 of the four highest measured constants, those of Nb₂O₅, SrTa₂O₆, LaLuO₃ and a bismuth borate.", "electronic_dielectric_constant": 3.26, "static_dielectric_constant": 7.69, "mean_born_charges_e": {"Al": 2.81, "B": 2.08, "N": -2.19, "O": -1.89, "Si": 3.25}}, "run_times": ["r²SCAN+rVV10 relaxation, perturbation theory with a field and Allen–Feldman sums in our DFT code (97 atoms): 324 s on 16 vCPUs (AMD EPYC)."]}